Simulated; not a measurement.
{"formula": "K3Sb7O9S3", "space_group": "P6_3", "property": "electric field gradients and quadrupole couplings", "method": {"name": "r²SCAN", "program": "dft", "known_error": "In our tests on 74 crystals, 83 quadrupole couplings of various elements lay typically 10% from the measured ones, and within 25% four times in five, though small ones can be far off."}, "notes": ["The gradients are for atoms at rest. Vzz is the tensor's principal value of largest size. A coupling is the size of eQVzz/h, for the isotope's tabulated quadrupole moment Q (Stone, IAEA, INDC(NDS)-0833, 2021). A site's number counts its element's sites in the structure's order.", "Spin–orbit coupling is left out, which can move the gradients at and beside Sb. In our tests it moved some heavy elements' by next to nothing, and Bi's in Bi₂Se₃ by over half.", "The remaining notes are on the crystal's structure and ground state.", "The gap in r²SCAN is typically 20 to 30% too narrow, by our tests."], "values": {"sites": {"K": {"Vzz_1e21_V_per_m2": 3.67, "asymmetry": 0.49, "isotope": "39K", "quadrupole_coupling_size_MHz": 5.35, "highest_NQR_line_MHz": 2.78}, "Sb1": {"Vzz_1e21_V_per_m2": -22.1, "asymmetry": 0.0, "Vzz_axis": "along c", "isotope": "121Sb", "quadrupole_coupling_size_MHz": 291, "highest_NQR_line_MHz": 87.2}, "Sb2": {"Vzz_1e21_V_per_m2": -31.6, "asymmetry": 0.05, "Vzz_axis": "at right angles to c", "isotope": "121Sb", "quadrupole_coupling_size_MHz": 415, "highest_NQR_line_MHz": 124}, "Sb3": {"Vzz_1e21_V_per_m2": -32.8, "asymmetry": 0.15, "Vzz_axis": "at 51° to its shortest bond (to O)", "isotope": "121Sb", "quadrupole_coupling_size_MHz": 431, "highest_NQR_line_MHz": 129}, "O1": {"Vzz_1e21_V_per_m2": 9.44, "asymmetry": 0.52, "isotope": "17O", "quadrupole_coupling_size_MHz": 5.84, "highest_NQR_line_MHz": 1.67}, "O2": {"Vzz_1e21_V_per_m2": 8.81, "asymmetry": 0.66, "isotope": "17O", "quadrupole_coupling_size_MHz": 5.45, "highest_NQR_line_MHz": 1.53}, "O3": {"Vzz_1e21_V_per_m2": 8.29, "asymmetry": 0.77, "isotope": "17O", "quadrupole_coupling_size_MHz": 5.13, "highest_NQR_line_MHz": 1.41}, "S": {"Vzz_1e21_V_per_m2": 12.3, "asymmetry": 0.19, "isotope": "33S", "quadrupole_coupling_size_MHz": 20.6, "highest_NQR_line_MHz": 10.3}}}, "structure": {"cell": {"a": 14.455, "c": 5.636}, "sites": [["K", "6c", 0.1046, 0.2934, 0], ["Sb", "2b", "1/3", "2/3", 0.8864], ["Sb", "6c", 0.0184, 0.4012, 0.5047], ["Sb", "6c", 0.1625, 0.7182, 0.4957], ["O", "6c", 0.0604, 0.7048, 0.7516], ["O", "6c", 0.0622, 0.7113, 0.2496], ["O", "6c", 0.1249, 0.35, 0.512], ["S", "6c", 0.1659, 0.5343, 0.0634]], "relaxed_in": "r²SCAN", "starting_structure": "a calculated one from the Materials Project"}, "ground_state": {"method": "r²SCAN", "program": "dft", "energy_above_hull_meV_per_atom": 3, "magnetic_order": "none"}, "notes_on_the_results": {"notes": ["By Löwdin's projections, Sb1's p orbital along the axis of Vzz holds 1.07 electrons, and the two across it 0.78 each on average; Sb2's p orbital along the axis of Vzz holds 0.84 electrons, and the two across it 0.57 each on average; Sb3's p orbital along the axis of Vzz holds 0.84 electrons, and the two across it 0.55 each on average. These counts move charge from anions to cations, so they compare only between sites with like neighbours, and to about 0.03 electron. In our tests such counts followed large changes of a gradient, but not always those of about 10%."]}, "run_times": {"this_property": ["r²SCAN single point with electric field gradients (44 atoms, 63 k-points): 34 s on 16 vCPUs (AMD EPYC).", "r²SCAN single point (44 atoms, 63 k-points): 97 s on 16 vCPUs (AMD EPYC).", "Together these used 35 vCPU-minutes."]}}